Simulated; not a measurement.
{"title": "Electromigration: the electrons' wind on Zr as it jumps into a vacancy of Zr2Si", "method": "Plane-wave PAW DFT, at 570 eV with a Fermi–Dirac smearing of 0.1 eV and no spin–orbit coupling, in a cell of 96 sites at the cold lattice. r²SCAN relaxed this named jump's ends, from shaken starts, and its path, by a nudged elastic band of five images that also tried three routes to the side, and searched its start and top for lower electronic states. Other routes through the crystal weren't searched here. On a spline through that band, and with no further relaxation, 17 images (half of them by symmetry) gave self-consistent Hamiltonians on 4×4×4 k-points, which the program projected on s, p and d orbitals on 2×2×2. The highest energy is that of a parabola through the top three. The wind is from our own script, and not from that program. It sets each Hamiltonian into the infinite crystal, solves for the scattered waves at the Fermi level (broadened by 0.06 eV) to all orders, fills them as a current would with one relaxation time for all, in both spins, and sums their work on the atom and its yielding neighbours. Between images it interpolates the Hamiltonians by a cubic, and takes more points of that wherever the force peaks. PBEsol and RPBE take the same path, scaled to each one's own volume of the crystal, and start from the same spin state. This is a jump in the bulk, whereas atoms in a thin line mostly move along its boundaries and faces.", "our tests": "From cells of 64 sites to ones of 108 or 125, r²SCAN's K changed by 1 to 11% for the own atoms of Al, Cu and Mo, by 9 µΩ·cm (over half of a value near zero) for Rh's, and by 40% for Ni in NiAl. From about 100 sites to twice as many, it changed by 7% for that jump and by 4% for one of Al in CuAl2. Twice as many images changed it by 2% or less for Mn in Cu and Nb in Al3Nb, by 3 and 12 µΩ·cm (17% and nearly all, of values near zero) for Ir in IrAl and Rh in RhSi, and by 6 to 48% for Co in Cu, Rh, Ir, W and Co2Si, whose electronic state seems to switch on the way. A band of 11 images changed it by at most 5% in five crooked jumps, and twice the broadening raised Mo's by 11%. On unrelaxed jumps in PBEsol, a rough second route through the program's own linear response gave the force at the top within about 15% in Cu and Al and 35% in Mo. The single relaxation time is untested, and matters most where electrons and holes nearly cancel.", "lab check": "This method missed its lab check. Against 14 firmly measured effective charges times resistivities, nearly all in noble or simple metals, the main method had the wrong sign in 1 (sodium, whose cold cell distorted), and erred by a factor of 1.7 on average, with a wrong sign counted as tenfold. Against 14 less certain ones it had the wrong sign in 4, and the factor was 3.3. In transition metals its sign was wrong in 3 of 4. Most measurements include the direct force, and laboratories differ severalfold. We found none for Ru, Mo, Rh, Ir, W or a compound.", "host": {"formula": "Zr2Si", "structure": "CuAl2 type", "space group": "I4/mcm (140)", "a, b and c in r²SCAN, Å": [6.627, 6.627, 5.302]}, "jump": {"sites": "from the Zr site to another", "length, Å": 2.96, "in units of a, b and c": [-0.32, -0.32, 0.0], "its path, in r²SCAN": "With its copies this jump leads only among a few sites, so it carries no matter by itself."}, "result": {"about": "K is the current's work over the whole jump, divided by the jump's length, the charge e and the current density. It's negative where the atom is pushed along the electrons' flow, towards the anode, and K over the metal's resistivity is the wind's part of this jump's effective charge Z*. The field's direct force isn't in it. An element's measured Z* combines all the jumps that carry it through the crystal, and a solute's also has the flow of vacancies around it.", "the wind's coefficient K, in µΩ·cm, for a current along the jump": {"r²SCAN": 257, "PBEsol": 212, "RPBE": 269}, "K with the Fermi level 0.05 eV lower and higher, in r²SCAN": [300, 203], "direction": "As calculated, with the current along the jump, the wind pushes it against the electrons' flow in each method, and their range is 23% of their mean. K's real sign may be the opposite, since this method often had the wrong sign against the few, uncertain measurements in transition metals. This record's doubts may reach the sign too.", "the size of its mean force at 10 MA/cm², in r²SCAN, eV/µm": 0.26, "the highest energy over the start, with no current, eV": {"r²SCAN": 0.8, "PBEsol": 0.72, "RPBE": 0.74}, "rates": {"about": "The common logarithm of (kT/h) exp(−E/kT), per second, for this jump once the vacancy is there, with the highest energy as E. The prefactor is assumed, so it may be a power of ten or two off. In our tests, larger cells changed such barriers by up to 7%, or by up to about 2.5 powers of ten at 105 °C.", "105 °C": {"r²SCAN": 2.2, "PBEsol": 3.3, "RPBE": 3.0}, "400 °C": {"r²SCAN": 7.2, "PBEsol": 7.8, "RPBE": 7.6}}}, "along the path, in r²SCAN": {"the atom's progress along the jump at each image, Å": [0.09, 0.25, 0.42, 0.59, 0.77, 0.94, 1.12, 1.3, 1.48, 1.66, 1.83, 2.01, 2.19, 2.37, 2.54, 2.7, 2.87], "energy at each image, eV": [0.0, 0.05, 0.19, 0.38, 0.57, 0.7, 0.77, 0.79, 0.8, 0.79, 0.77, 0.7, 0.57, 0.38, 0.19, 0.05, 0.0], "K in each stretch between images, µΩ·cm": [209, 331, 394, 895, 680, 109, -165, -247, -247, -165, 109, 680, 895, 396, 329, 209], "its nearest atoms in r²SCAN, Å": {"at the start": ["4 Si at 2.83", "2 Zr at 3.20", "4 Zr at 3.38"], "at the top": ["4 Zr at 3.13", "2 Zr at 3.26", "8 Si at 3.48"]}, "its moment at each image, μB": [0.4, 0.5, 0.4, 0.3, 0.0, 0.0, 0.0, 0.0, 0.0, 0.0, 0.0, 0.0, 0.0, 0.3, 0.4, 0.5, 0.4], "the whole defect's resistivity, µΩ·cm per at.%": {"by our script, with Ziman's formula, along the jump": {"at the start": 103.0, "at the middle image": 99.0}, "at the start, as a mean over directions": {"by that formula": 78.2, "by the program's own solver, in r²SCAN": 73.2}}}, "doubts": ["Some of these results are doubtful; see the notes after them."], "series": ["The electrons' wind on the host atoms in conductors for wiring"], "structures, in r²SCAN": {"crystal": {"primitive vectors, Å": [[0.0, 0.0, -5.3025], [3.3133, -3.3133, -2.6512], [-3.3133, -3.3133, 2.6512]], "atoms, Å": ["Zr 1.0452 -2.2681 -2.6512", "Zr -1.0452 -2.2681 0", "Zr 1.0452 -4.3585 -5.3025", "Zr -1.0452 -4.3585 -2.6512", "Si 0 0 -1.3256", "Si 0 0 -3.9768"], "supercell, in primitive vectors": [[0, 2, 2], [-2, 2, -2], [-1, 0, 2]]}, "the jump's two sites, Å": [[1.0452, -2.2681, -2.6512], [-1.0452, -4.3585, -2.6512]], "the atom and its nearest at the start, from its first site": ["Zr -0.064 -0.063 0", "Si 2.245 -1.044 1.312", "Si 2.245 -1.044 -1.312", "Si -1.044 2.245 1.312", "Si -1.044 2.245 -1.312", "Zr 1.209 1.209 -2.647", "Zr 1.209 1.21 2.648", "Zr -2.091 0.016 2.703", "Zr 0.016 -2.091 -2.704", "Zr -2.092 0.017 -2.705", "Zr 0.017 -2.092 2.705", "Zr -3.316 1.223 0", "Zr 1.223 -3.316 -0.001", "Zr 3.305 1.214 0.001", "Zr 1.214 3.305 -0.001", "Si -4.334 -1.044 -1.318", "Si -4.335 -1.044 1.318", "Si -1.044 -4.335 1.319", "Si -1.044 -4.336 -1.318"], "the atom and its nearest at the top, from its first site": ["Zr -1.045 -1.046 0", "Zr -2.116 0.025 2.737", "Zr 0.026 -2.116 -2.737", "Zr -2.116 0.025 -2.739", "Zr 0.025 -2.116 2.739", "Zr 1.26 -3.351 0", "Zr -3.351 1.26 0", "Si -4.276 -1.043 -1.29", "Si 2.186 -1.048 1.29", "Si -4.277 -1.042 1.29", "Si 2.187 -1.048 -1.29", "Si -1.042 -4.278 1.291", "Si -1.042 -4.278 -1.29", "Si -1.048 2.187 -1.291", "Si -1.048 2.188 1.29", "Zr -3.276 -3.277 2.653", "Zr -3.276 -3.277 -2.652", "Zr 1.186 1.187 2.652", "Zr 1.186 1.186 -2.652"]}, "notes_on_the_results": {"doubts": ["The search found moments, which the wind's runs have, but the path was relaxed without them."]}, "run_times": ["r²SCAN relaxation of the perfect crystal (6 atoms): 19 s on 8 vCPUs (Intel Xeon).", "r²SCAN relaxations and nudged elastic band in the DFT code (95 atoms): 5,197 s on 16 vCPUs (Intel Xeon).", "r²SCAN single points along a jump, with their models in local orbitals, in the DFT code (95 atoms): 4,729 s on 16 vCPUs (AMD EPYC).", "PBEsol stresses of the perfect crystal, for its volume, in the DFT code (6 atoms): 87 s on 8 vCPUs (Intel Xeon).", "PBEsol single points along a jump, with their models in local orbitals, in the DFT code (95 atoms): 8,114 s on 16 vCPUs (Intel Xeon 6975P-C).", "RPBE stresses of the perfect crystal, for its volume, in the DFT code (6 atoms): 87 s on 8 vCPUs (Intel Xeon).", "RPBE single points along a jump, with their models in local orbitals, in the DFT code (95 atoms): 5,639 s on 16 vCPUs (Intel Xeon 6975P-C).", "r²SCAN residual resistivity in the DFT code (95 atoms): 1,796 s on 16 vCPUs (Intel Xeon Platinum 8488C)."]}